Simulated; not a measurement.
{"material": "amorphous Si₀.₈Al₀.₂N₁.₂₇ on 4H-SiC", "family": "amorphous insulators on GaN and silicon carbide", "design": {"channel": "4H-SiC", "host": "Si", "guest": "Al", "share": 0.2, "nitrogen": 1}, "what": "one periodic stack of amorphous Si₀.₈Al₀.₂N₁.₂₇ and 4H-SiC(0001), with two interfaces", "formula": "Al12C120H24N84Si168", "method": "Quenched from the melt with the learned potential PET-MAD, and partly relaxed in r²SCAN with the channel's inner planes held. The barriers use this stack's line-up, HSE06 edges for the channel, and dielectric-dependent PBE0 edges for the vibrating glass. The channel is two mirrored halves, whose backs are capped with hydrogen and face each other across a gap.", "check_against_measurements": {"summary": "Barriers for holes were compared with 18 photoemission values from three groups, mostly of simple oxides on GaN. A change of insulator within one group's values was 0.63 eV off, against 1.03 eV for predicting no change, but among the metal oxides alone it was hardly better than predicting no change. Barriers for electrons failed the same check (1.6 eV off, no better than no change), and oxynitrides, the interface's own dipole and the other properties are unchecked.", "properties": {"barrier for holes": {"bar": "missed, with an error in a change of 0.63 eV, where 0.5 was allowed and predicting no change gives 1.03", "least_change_taken_as_resolved": "0.65 eV"}}, "failed": {"barrier for electrons": "an error in a change of 1.63 eV, against a bar of 0.50 and 1.60 for predicting no change"}}, "known_limit": "Against 12 measured cases on GaN and SiC, ten of this method's conduction edges were within about 0.8 eV, as often high as low. MgO's was about 3 eV too low, and that of an oxide of Al and Ti 1.5 eV too high. So a change in the barrier for electrons between insulators was no better than predicting none.", "caveats": ["By our own rule, a cell is partly crystallised if its cations' strongest Bragg peak is over half a perfect crystal's. Glassy ones have 0.15 to 0.4 of it, and some lie between.", "The hybrid's gaps of these glasses can miss those of real films by about 2 eV either way. Silica's is 9.9 eV against a measured 8.9 (Afanas'ev and Stesmans, 2000), and MgO's barriers on GaN are 2.3 eV for holes and 0.1 for electrons, against a measured 1.2 and 2.8 (Supardan and colleagues, 2019)."], "quench_ps": 13.8, "partly_crystallised": false, "strongest_bragg_peak_of_the_cations": 0.23, "barriers_ev": {"electrons": 0.819, "holes": 0.948}, "r2scan_gap_at_one_k_point_ev": 0.01, "largest_force_left_ev_angstrom": 0.067, "structure_from_learned_potential": {"lattice_angstrom": [[9.228, 5.328, 0.0], [-9.228, 5.328, 0.0], [0.0, 0.0, 47.161]], "sites_fractional": [["Si", 0.9998, 0.497, 0.5809], ["Si", 0.1686, 0.8324, 0.5825], ["Si", 0.9983, 0.9998, 0.5791], ["Si", 0.1627, 0.3351, 0.5835], ["Si", 0.3367, 0.6725, 0.5826], ["Si", 0.3311, 0.1702, 0.5803], ["Si", 0.5044, 0.5074, 0.5825], ["Si", 0.6696, 0.838, 0.5809], ["Si", 0.4963, 0.0034, 0.5825], ["Si", 0.6623, 0.3356, 0.5831], ["Si", 0.8375, 0.6661, 0.5823], ["Si", 0.8319, 0.1667, 0.582], ["C", 0.168, 0.6663, 0.5679], ["C", 0.3309, 0.0012, 0.5677], ["C", 0.1659, 0.1706, 0.5674], ["C", 0.3335, 0.5027, 0.57], ["C", 0.5012, 0.8381, 0.568], ["C", 0.4994, 0.3379, 0.5679], ["C", 0.6714, 0.6705, 0.5679], ["C", 0.8319, 0.0019, 0.5667], ["C", 0.6646, 0.169, 0.5695], ["C", 0.8318, 0.4978, 0.568], ["C", 0.002, 0.8321, 0.5683], ["C", 0.9986, 0.3322, 0.5677], ["Si", 0.1672, 0.6667, 0.5281], ["Si", 0.3325, 0.9996, 0.5279], ["Si", 0.1669, 0.168, 0.5277], ["Si", 0.3331, 0.5002, 0.5288], ["Si", 0.5001, 0.8344, 0.5281], ["Si", 0.5002, 0.3346, 0.528], ["Si", 0.6678, 0.6672, 0.5281], ["Si", 0.8326, 0.0003, 0.5274], ["Si", 0.6662, 0.1672, 0.5286], ["Si", 0.8324, 0.4991, 0.5281], ["Si", 0.0004, 0.8324, 0.528], ["Si", 0.9999, 0.3329, 0.5279], ["C", 0.1667, 0.5, 0.5145], ["C", 0.3333, 0.8333, 0.5145], ["C", 0.1667, 1.0, 0.5145], ["C", 0.3333, 0.3333, 0.5145], ["C", 0.5, 0.6667, 0.5145], ["C", 0.5, 0.1667, 0.5145], ["C", 0.6667, 0.5, 0.5145], ["C", 0.8333, 0.8333, 0.5145], ["C", 0.6667, 1.0, 0.5145], ["C", 0.8333, 0.3333, 0.5145], ["C", 0.0, 0.6667, 0.5145], ["C", 0.0, 0.1667, 0.5145], ["Si", 0.1667, 0.5, 0.4743], ["Si", 0.3333, 0.8333, 0.4743], ["Si", 0.1667, 1.0, 0.4743], ["Si", 0.3333, 0.3333, 0.4743], ["Si", 0.5, 0.6667, 0.4743], ["Si", 0.5, 0.1667, 0.4743], ["Si", 0.6667, 0.5, 0.4743], ["Si", 0.8333, 0.8333, 0.4743], ["Si", 0.6667, 1.0, 0.4743], ["Si", 0.8333, 0.3333, 0.4743], ["Si", 0.0, 0.6667, 0.4743], ["Si", 0.0, 0.1667, 0.4743], ["C", 0.1667, 0.6667, 0.4609], ["C", 0.3333, 0.0, 0.4609], ["C", 0.1667, 0.1667, 0.4609], ["C", 0.3333, 0.5, 0.4609], ["C", 0.5, 0.8333, 0.4609], ["C", 0.5, 0.3333, 0.4609], ["C", 0.6667, 0.6667, 0.4609], ["C", 0.8333, 0.0, 0.4609], ["C", 0.6667, 0.1667, 0.4609], ["C", 0.8333, 0.5, 0.4609], ["C", 0.0, 0.8333, 0.4609], ["C", 0.0, 0.3333, 0.4609], ["Si", 0.1667, 0.6667, 0.4209], ["Si", 0.3333, 0.0, 0.4209], ["Si", 0.1667, 0.1667, 0.4209], ["Si", 0.3333, 0.5, 0.4209], ["Si", 0.5, 0.8333, 0.4209], ["Si", 0.5, 0.3333, 0.4209], ["Si", 0.6667, 0.6667, 0.4209], ["Si", 0.8333, 0.0, 0.4209], ["Si", 0.6667, 0.1667, 0.4209], ["Si", 0.8333, 0.5, 0.4209], ["Si", 0.0, 0.8333, 0.4209], ["Si", 0.0, 0.3333, 0.4209], ["C", 1.0, 0.5, 0.4077], ["C", 0.1667, 0.8333, 0.4077], ["C", 0.0, 0.0, 0.4077], ["C", 0.1667, 0.3333, 0.4077], ["C", 0.3333, 0.6667, 0.4077], ["C", 0.3333, 0.1667, 0.4077], ["C", 0.5, 0.5, 0.4077], ["C", 0.6667, 0.8333, 0.4077], ["C", 0.5, 1.0, 0.4077], ["C", 0.6667, 0.3333, 0.4077], ["C", 0.8333, 0.6667, 0.4077], ["C", 0.8333, 0.1667, 0.4077], ["Si", 1.0, 0.5, 0.3675], ["Si", 0.1667, 0.8333, 0.3675], ["Si", 0.0, 0.0, 0.3675], ["Si", 0.1667, 0.3333, 0.3675], ["Si", 0.3333, 0.6667, 0.3675], ["Si", 0.3333, 0.1667, 0.3675], ["Si", 0.5, 0.5, 0.3675], ["Si", 0.6667, 0.8333, 0.3675], ["Si", 0.5, 1.0, 0.3675], ["Si", 0.6667, 0.3333, 0.3675], ["Si", 0.8333, 0.6667, 0.3675], ["Si", 0.8333, 0.1667, 0.3675], ["C", 0.1667, 0.6667, 0.3542], ["C", 0.3333, 0.0, 0.3542], ["C", 0.1667, 0.1667, 0.3542], ["C", 0.3333, 0.5, 0.3542], ["C", 0.5, 0.8333, 0.3542], ["C", 0.5, 0.3333, 0.3542], ["C", 0.6667, 0.6667, 0.3542], ["C", 0.8333, 0.0, 0.3542], ["C", 0.6667, 0.1667, 0.3542], ["C", 0.8333, 0.5, 0.3542], ["C", 0.0, 0.8333, 0.3542], ["C", 0.0, 0.3333, 0.3542], ["H", 0.1667, 0.6667, 0.3315], ["H", 0.3333, 0.0, 0.3315], ["H", 0.1667, 0.1667, 0.3315], ["H", 0.3333, 0.5, 0.3315], ["H", 0.5, 0.8333, 0.3315], ["H", 0.5, 0.3333, 0.3315], ["H", 0.6667, 0.6667, 0.3315], ["H", 0.8333, 0.0, 0.3315], ["H", 0.6667, 0.1667, 0.3315], ["H", 0.8333, 0.5, 0.3315], ["H", 0.0, 0.8333, 0.3315], ["H", 0.0, 0.3333, 0.3315], ["Si", 0.0045, 0.5075, 0.0023], ["Si", 0.163, 0.8364, 0.9998], ["Si", 0.0028, 0.0038, 0.9973], ["Si", 0.1611, 0.3373, 0.9986], ["Si", 0.3338, 0.6749, 0.9994], ["Si", 0.3334, 0.1733, 0.9985], ["Si", 0.4977, 0.4997, 0.9969], ["Si", 0.6677, 0.8364, 1.0], ["Si", 0.5056, 0.0055, 0.0005], ["Si", 0.6701, 0.3374, 0.0007], ["Si", 0.8339, 0.6678, 0.0002], ["Si", 0.8364, 0.1728, 0.0031], ["C", 0.1684, 0.6725, 0.0146], ["C", 0.3338, 0.0039, 0.0122], ["C", 0.1641, 0.1703, 0.0127], ["C", 0.3325, 0.5029, 0.0113], ["C", 0.5015, 0.8361, 0.014], ["C", 0.5016, 0.3372, 0.0125], ["C", 0.6656, 0.6662, 0.0128], ["C", 0.8361, 0.0027, 0.0129], ["C", 0.6681, 0.1719, 0.0153], ["C", 0.8358, 0.5047, 0.014], ["C", 0.9974, 0.8372, 0.0132], ["C", 0.0015, 0.3403, 0.0156], ["Si", 0.1674, 0.6679, 0.0538], ["Si", 0.3333, 0.0008, 0.0526], ["Si", 0.1657, 0.1673, 0.0527], ["Si", 0.3331, 0.4999, 0.0524], ["Si", 0.5001, 0.8335, 0.0534], ["Si", 0.5001, 0.3342, 0.0527], ["Si", 0.6661, 0.666, 0.0528], ["Si", 0.8342, 0.9998, 0.053], ["Si", 0.6664, 0.1674, 0.0541], ["Si", 0.8337, 0.5009, 0.0538], ["Si", 0.9993, 0.8345, 0.0531], ["Si", 0.0011, 0.3347, 0.0544], ["C", 0.1667, 0.5, 0.0666], ["C", 0.3333, 0.8333, 0.0666], ["C", 0.1667, 1.0, 0.0666], ["C", 0.3333, 0.3333, 0.0666], ["C", 0.5, 0.6667, 0.0666], ["C", 0.5, 0.1667, 0.0666], ["C", 0.6667, 0.5, 0.0666], ["C", 0.8333, 0.8333, 0.0666], ["C", 0.6667, 1.0, 0.0666], ["C", 0.8333, 0.3333, 0.0666], ["C", 0.0, 0.6667, 0.0666], ["C", 0.0, 0.1667, 0.0666], ["Si", 0.1667, 0.5, 0.1068], ["Si", 0.3333, 0.8333, 0.1068], ["Si", 0.1667, 1.0, 0.1068], ["Si", 0.3333, 0.3333, 0.1068], ["Si", 0.5, 0.6667, 0.1068], ["Si", 0.5, 0.1667, 0.1068], ["Si", 0.6667, 0.5, 0.1068], ["Si", 0.8333, 0.8333, 0.1068], ["Si", 0.6667, 1.0, 0.1068], ["Si", 0.8333, 0.3333, 0.1068], ["Si", 0.0, 0.6667, 0.1068], ["Si", 0.0, 0.1667, 0.1068], ["C", 0.1667, 0.6667, 0.1202], ["C", 0.3333, 0.0, 0.1202], ["C", 0.1667, 0.1667, 0.1202], ["C", 0.3333, 0.5, 0.1202], ["C", 0.5, 0.8333, 0.1202], ["C", 0.5, 0.3333, 0.1202], ["C", 0.6667, 0.6667, 0.1202], ["C", 0.8333, 0.0, 0.1202], ["C", 0.6667, 0.1667, 0.1202], ["C", 0.8333, 0.5, 0.1202], ["C", 0.0, 0.8333, 0.1202], ["C", 0.0, 0.3333, 0.1202], ["Si", 0.1667, 0.6667, 0.1602], ["Si", 0.3333, 0.0, 0.1602], ["Si", 0.1667, 0.1667, 0.1602], ["Si", 0.3333, 0.5, 0.1602], ["Si", 0.5, 0.8333, 0.1602], ["Si", 0.5, 0.3333, 0.1602], ["Si", 0.6667, 0.6667, 0.1602], ["Si", 0.8333, 0.0, 0.1602], ["Si", 0.6667, 0.1667, 0.1602], ["Si", 0.8333, 0.5, 0.1602], ["Si", 0.0, 0.8333, 0.1602], ["Si", 0.0, 0.3333, 0.1602], ["C", 1.0, 0.5, 0.1734], ["C", 0.1667, 0.8333, 0.1734], ["C", 0.0, 0.0, 0.1734], ["C", 0.1667, 0.3333, 0.1734], ["C", 0.3333, 0.6667, 0.1734], ["C", 0.3333, 0.1667, 0.1734], ["C", 0.5, 0.5, 0.1734], ["C", 0.6667, 0.8333, 0.1734], ["C", 0.5, 1.0, 0.1734], ["C", 0.6667, 0.3333, 0.1734], ["C", 0.8333, 0.6667, 0.1734], ["C", 0.8333, 0.1667, 0.1734], ["Si", 1.0, 0.5, 0.2136], ["Si", 0.1667, 0.8333, 0.2136], ["Si", 0.0, 0.0, 0.2136], ["Si", 0.1667, 0.3333, 0.2136], ["Si", 0.3333, 0.6667, 0.2136], ["Si", 0.3333, 0.1667, 0.2136], ["Si", 0.5, 0.5, 0.2136], ["Si", 0.6667, 0.8333, 0.2136], ["Si", 0.5, 1.0, 0.2136], ["Si", 0.6667, 0.3333, 0.2136], ["Si", 0.8333, 0.6667, 0.2136], ["Si", 0.8333, 0.1667, 0.2136], ["C", 0.1667, 0.6667, 0.2269], ["C", 0.3333, 0.0, 0.2269], ["C", 0.1667, 0.1667, 0.2269], ["C", 0.3333, 0.5, 0.2269], ["C", 0.5, 0.8333, 0.2269], ["C", 0.5, 0.3333, 0.2269], ["C", 0.6667, 0.6667, 0.2269], ["C", 0.8333, 0.0, 0.2269], ["C", 0.6667, 0.1667, 0.2269], ["C", 0.8333, 0.5, 0.2269], ["C", 0.0, 0.8333, 0.2269], ["C", 0.0, 0.3333, 0.2269], ["H", 0.1667, 0.6667, 0.2496], ["H", 0.3333, 0.0, 0.2496], ["H", 0.1667, 0.1667, 0.2496], ["H", 0.3333, 0.5, 0.2496], ["H", 0.5, 0.8333, 0.2496], ["H", 0.5, 0.3333, 0.2496], ["H", 0.6667, 0.6667, 0.2496], ["H", 0.8333, 0.0, 0.2496], ["H", 0.6667, 0.1667, 0.2496], ["H", 0.8333, 0.5, 0.2496], ["H", 0.0, 0.8333, 0.2496], ["H", 0.0, 0.3333, 0.2496], ["N", 0.9976, 0.1904, 0.7726], ["N", 0.426, 0.0065, 0.7222], ["Si", 0.5869, 0.6034, 0.6863], ["N", 0.5088, 0.6873, 0.6678], ["N", 0.3749, 0.8477, 0.6706], ["N", 0.6793, 0.8492, 0.6181], ["Si", 0.7671, 0.9468, 0.6928], ["Al", 0.5644, 0.3432, 0.6874], ["Si", 0.0825, 0.5749, 0.798], ["N", 0.6625, 0.8221, 0.964], ["N", 0.6323, 0.6564, 0.9159], ["N", 0.1456, 0.205, 0.6957], ["N", 0.9351, 0.3416, 0.6685], ["Si", 0.9405, 0.2244, 0.8027], ["Si", 0.2338, 0.7134, 0.8509], ["N", 0.0134, 0.5086, 0.9638], ["Si", 0.2674, 0.3852, 0.7029], ["Si", 0.7647, 0.7347, 0.8885], ["N", 0.6975, 0.3369, 0.9645], ["Al", 0.5397, 0.8236, 0.8756], ["N", 0.9271, 0.7712, 0.9048], ["N", 0.3114, 0.2687, 0.7929], ["Al", 0.025, 0.8021, 0.7744], ["N", 0.995, 0.0096, 0.6147], ["N", 0.2898, 0.8854, 0.8656], ["Si", 0.6743, 0.5127, 0.6328], ["N", 0.9879, 0.9308, 0.7958], ["N", 0.1627, 0.7197, 0.9152], ["Si", 0.3734, 0.6977, 0.6881], ["N", 0.1604, 0.3704, 0.8669], ["Si", 0.7851, 0.4763, 0.7888], ["N", 0.4587, 0.2146, 0.866], ["N", 0.8469, 0.6413, 0.619], ["Si", 0.9669, 0.449, 0.7421], ["Si", 0.8725, 0.138, 0.7448], ["N", 0.4738, 0.8542, 0.7821], ["Al", 0.0002, 0.7329, 0.7027], ["N", 0.8742, 0.2638, 0.8697], ["Al", 0.6499, 0.2261, 0.7442], ["N", 0.8537, 0.2002, 0.9675], ["Si", 0.4793, 0.4897, 0.9238], ["N", 0.1907, 0.0856, 0.7457], ["Si", 0.0216, 0.3347, 0.9564], ["N", 0.6949, 0.0781, 0.7508], ["Si", 0.3806, 0.193, 0.8999], ["N", 0.2264, 0.7241, 0.8149], ["Si", 0.3405, 0.8399, 0.6338], ["N", 0.4099, 0.5807, 0.7781], ["N", 0.9256, 0.2879, 0.7242], ["Si", 0.3417, 0.4029, 0.77], ["Si", 0.5545, 0.7493, 0.7869], ["N", 0.8415, 0.1611, 0.6188], ["N", 0.4683, 0.0103, 0.619], ["N", 0.4762, 0.8672, 0.9106], ["N", 0.1689, 0.8023, 0.6192], ["N", 0.0062, 0.5661, 0.7154], ["Si", 0.6696, 0.6776, 0.9507], ["N", 0.947, 0.6215, 0.7969], ["Si", 0.3429, 0.8853, 0.7957], ["Al", 0.9814, 0.6353, 0.8921], ["Si", 0.3289, 0.0432, 0.7473], ["N", 0.3273, 0.6988, 0.9637], ["Al", 0.6267, 0.5775, 0.8308], ["N", 0.3277, 0.1939, 0.9636], ["N", 0.0243, 0.3113, 0.9209], ["N", 0.6584, 0.7534, 0.8166], ["Al", 0.7765, 0.06, 0.8574], ["N", 0.132, 0.809, 0.9646], ["Si", 0.341, 0.5098, 0.869], ["Si", 0.8686, 0.3069, 0.9038], ["Si", 0.691, 0.1743, 0.9539], ["N", 0.8237, 0.6513, 0.9614], ["Si", 0.9768, 0.3266, 0.6332], ["Al", 0.1212, 0.1086, 0.7801], ["Si", 0.1578, 0.1594, 0.6275], ["N", 0.2618, 0.413, 0.7398], ["N", 0.0002, 0.4863, 0.6175], ["N", 0.4731, 0.1575, 0.6684], ["Al", 0.5156, 0.9151, 0.7433], ["N", 0.7347, 0.8751, 0.8758], ["N", 0.4034, 0.7264, 0.7252], ["Si", 0.4738, 0.1688, 0.6325], ["Si", 0.5213, 0.6937, 0.6318], ["Si", 0.0731, 0.0643, 0.6698], ["Si", 0.009, 0.6471, 0.6322], ["Si", 0.1687, 0.3222, 0.9016], ["Si", 0.0257, 0.4043, 0.8542], ["N", 0.0648, 0.5782, 0.8628], ["Si", 0.8033, 0.8184, 0.7374], ["N", 0.4816, 0.1904, 0.7628], ["N", 0.1394, 0.3146, 0.6207], ["N", 0.0141, 0.3958, 0.8169], ["N", 0.396, 0.0496, 0.9121], ["Si", 0.801, 0.2445, 0.6947], ["N", 0.8364, 0.0667, 0.82], ["Si", 0.839, 0.9993, 0.6297], ["N", 0.7173, 0.8316, 0.7676], ["N", 0.7002, 0.7669, 0.7064], ["N", 0.7266, 0.5776, 0.8658], ["N", 0.6225, 0.4152, 0.8059], ["Si", 0.0525, 0.5158, 0.684], ["N", 0.2351, 0.8964, 0.7706], ["N", 0.2229, 0.5201, 0.6877], ["Al", 0.5073, 0.8413, 0.9483], ["N", 0.536, 0.5449, 0.6188], ["N", 0.6288, 0.3345, 0.62], ["Si", 0.2977, 0.5894, 0.7491], ["N", 0.0347, 0.6503, 0.6671], ["N", 0.0708, 0.9342, 0.6926], ["N", 0.3687, 0.6763, 0.8612], ["N", 0.4192, 0.0635, 0.8151], ["Si", 0.4626, 0.2367, 0.796], ["N", 0.8682, 0.4647, 0.9139], ["N", 0.1263, 0.5436, 0.7644], ["N", 0.6743, 0.5262, 0.6684], ["N", 0.462, 0.4746, 0.8538], ["Si", 0.1806, 0.1227, 0.945], ["N", 0.0202, 0.9994, 0.96], ["Si", 0.8341, 0.4878, 0.9478], ["Si", 0.0851, 0.0566, 0.718], ["N", 0.5479, 0.0188, 0.9657], ["N", 0.9233, 0.7604, 0.7397], ["Si", 0.1723, 0.6871, 0.9499], ["N", 0.8101, 0.3827, 0.7637], ["N", 0.2055, 0.1762, 0.9102], ["N", 0.5807, 0.0275, 0.8653], ["N", 0.3209, 0.1724, 0.6171], ["N", 0.8956, 0.0095, 0.7249], ["Si", 0.5596, 0.4126, 0.8725], ["Si", 0.3068, 0.8667, 0.9016], ["Al", 0.991, 0.8226, 0.9418], ["N", 0.451, 0.4357, 0.6992], ["N", 0.883, 0.0026, 0.6646], ["N", 0.5136, 0.3656, 0.9085], ["N", 0.6761, 0.048, 0.6903], ["Si", 0.4834, 0.0211, 0.6874], ["N", 0.5138, 0.5185, 0.9608], ["N", 0.3314, 0.4785, 0.9077], ["Si", 0.4378, 0.0546, 0.8507], ["Si", 0.8177, 0.9012, 0.8007], ["Si", 0.5577, 0.0518, 0.9015], ["N", 0.7098, 0.1701, 0.9184], ["N", 0.6863, 0.3, 0.7074], ["N", 0.3706, 0.7032, 0.6192]]}, "structure_after_r2scan": {"lattice_angstrom": [[9.228, 5.328, 0.0], [-9.228, 5.328, 0.0], [0.0, 0.0, 47.161]], "sites_fractional": [["Si", 0.9996, 0.4942, 0.5805], ["Si", 0.168, 0.8292, 0.5822], ["Si", 0.9986, 0.9976, 0.5787], ["Si", 0.1631, 0.3329, 0.5828], ["Si", 0.3371, 0.6698, 0.582], ["Si", 0.3305, 0.1673, 0.5801], ["Si", 0.5044, 0.5048, 0.5821], ["Si", 0.6696, 0.8356, 0.5804], ["Si", 0.496, 0.0007, 0.5819], ["Si", 0.6619, 0.3326, 0.5825], ["Si", 0.8373, 0.6635, 0.582], ["Si", 0.8314, 0.164, 0.5814], ["C", 0.1676, 0.6639, 0.5678], ["C", 0.3305, 0.9989, 0.5676], ["C", 0.1658, 0.1684, 0.5672], ["C", 0.3335, 0.5001, 0.5698], ["C", 0.5013, 0.8359, 0.5678], ["C", 0.4988, 0.3352, 0.5678], ["C", 0.6711, 0.6683, 0.5678], ["C", 0.832, 0.9998, 0.5666], ["C", 0.6646, 0.1666, 0.5692], ["C", 0.8319, 0.4958, 0.5679], ["C", 0.0018, 0.8303, 0.5683], ["C", 0.9983, 0.3297, 0.5675], ["Si", 0.1672, 0.6662, 0.5279], ["Si", 0.3323, 0.9992, 0.5278], ["Si", 0.167, 0.1677, 0.5275], ["Si", 0.3331, 0.4997, 0.5285], ["Si", 0.5002, 0.8342, 0.5279], ["Si", 0.5, 0.3342, 0.5279], ["Si", 0.668, 0.6669, 0.5279], ["Si", 0.8325, 0.9999, 0.5272], ["Si", 0.6662, 0.1668, 0.5283], ["Si", 0.8324, 0.4987, 0.5279], ["Si", 0.0004, 0.8321, 0.5279], ["Si", 0.9998, 0.3326, 0.5277], ["C", 0.1667, 0.5, 0.5145], ["C", 0.3333, 0.8333, 0.5145], ["C", 0.1667, 1.0, 0.5145], ["C", 0.3333, 0.3333, 0.5145], ["C", 0.5, 0.6667, 0.5145], ["C", 0.5, 0.1667, 0.5145], ["C", 0.6667, 0.5, 0.5145], ["C", 0.8333, 0.8333, 0.5145], ["C", 0.6667, 1.0, 0.5145], ["C", 0.8333, 0.3333, 0.5145], ["C", 0.0, 0.6667, 0.5145], ["C", 0.0, 0.1667, 0.5145], ["Si", 0.1667, 0.5, 0.4743], ["Si", 0.3333, 0.8333, 0.4743], ["Si", 0.1667, 1.0, 0.4743], ["Si", 0.3333, 0.3333, 0.4743], ["Si", 0.5, 0.6667, 0.4743], ["Si", 0.5, 0.1667, 0.4743], ["Si", 0.6667, 0.5, 0.4743], ["Si", 0.8333, 0.8333, 0.4743], ["Si", 0.6667, 1.0, 0.4743], ["Si", 0.8333, 0.3333, 0.4743], ["Si", 0.0, 0.6667, 0.4743], ["Si", 0.0, 0.1667, 0.4743], ["C", 0.1667, 0.6667, 0.4609], ["C", 0.3333, 0.0, 0.4609], ["C", 0.1667, 0.1667, 0.4609], ["C", 0.3333, 0.5, 0.4609], ["C", 0.5, 0.8333, 0.4609], ["C", 0.5, 0.3333, 0.4609], ["C", 0.6667, 0.6667, 0.4609], ["C", 0.8333, 0.0, 0.4609], ["C", 0.6667, 0.1667, 0.4609], ["C", 0.8333, 0.5, 0.4609], ["C", 0.0, 0.8333, 0.4609], ["C", 0.0, 0.3333, 0.4609], ["Si", 0.1667, 0.6667, 0.4209], ["Si", 0.3333, 0.0, 0.4209], ["Si", 0.1667, 0.1667, 0.4209], ["Si", 0.3333, 0.5, 0.4209], ["Si", 0.5, 0.8333, 0.4209], ["Si", 0.5, 0.3333, 0.4209], ["Si", 0.6667, 0.6667, 0.4209], ["Si", 0.8333, 0.0, 0.4209], ["Si", 0.6667, 0.1667, 0.4209], ["Si", 0.8333, 0.5, 0.4209], ["Si", 0.0, 0.8333, 0.4209], ["Si", 0.0, 0.3333, 0.4209], ["C", 1.0, 0.5, 0.4077], ["C", 0.1667, 0.8333, 0.4077], ["C", 0.0, 0.0, 0.4077], ["C", 0.1667, 0.3333, 0.4077], ["C", 0.3333, 0.6667, 0.4077], ["C", 0.3333, 0.1667, 0.4077], ["C", 0.5, 0.5, 0.4077], ["C", 0.6667, 0.8333, 0.4077], ["C", 0.5, 1.0, 0.4077], ["C", 0.6667, 0.3333, 0.4077], ["C", 0.8333, 0.6667, 0.4077], ["C", 0.8333, 0.1667, 0.4077], ["Si", 1.0, 0.5, 0.3675], ["Si", 0.1667, 0.8333, 0.3675], ["Si", 0.0, 0.0, 0.3675], ["Si", 0.1667, 0.3333, 0.3675], ["Si", 0.3333, 0.6667, 0.3675], ["Si", 0.3333, 0.1667, 0.3675], ["Si", 0.5, 0.5, 0.3675], ["Si", 0.6667, 0.8333, 0.3675], ["Si", 0.5, 1.0, 0.3675], ["Si", 0.6667, 0.3333, 0.3675], ["Si", 0.8333, 0.6667, 0.3675], ["Si", 0.8333, 0.1667, 0.3675], ["C", 0.1667, 0.6667, 0.3542], ["C", 0.3333, 0.0, 0.3542], ["C", 0.1667, 0.1667, 0.3542], ["C", 0.3333, 0.5, 0.3542], ["C", 0.5, 0.8333, 0.3542], ["C", 0.5, 0.3333, 0.3542], ["C", 0.6667, 0.6667, 0.3542], ["C", 0.8333, 0.0, 0.3542], ["C", 0.6667, 0.1667, 0.3542], ["C", 0.8333, 0.5, 0.3542], ["C", 0.0, 0.8333, 0.3542], ["C", 0.0, 0.3333, 0.3542], ["H", 0.1667, 0.6667, 0.3315], ["H", 0.3333, 0.0, 0.3315], ["H", 0.1667, 0.1667, 0.3315], ["H", 0.3333, 0.5, 0.3315], ["H", 0.5, 0.8333, 0.3315], ["H", 0.5, 0.3333, 0.3315], ["H", 0.6667, 0.6667, 0.3315], ["H", 0.8333, 0.0, 0.3315], ["H", 0.6667, 0.1667, 0.3315], ["H", 0.8333, 0.5, 0.3315], ["H", 0.0, 0.8333, 0.3315], ["H", 0.0, 0.3333, 0.3315], ["Si", 0.0036, 0.5032, 0.0024], ["Si", 0.1626, 0.8325, 0.9992], ["Si", 0.0015, 0.9991, 0.9975], ["Si", 0.1609, 0.3336, 0.9994], ["Si", 0.3335, 0.671, 0.9997], ["Si", 0.3333, 0.1692, 0.998], ["Si", 0.4964, 0.4956, 0.9973], ["Si", 0.6675, 0.8328, 0.9999], ["Si", 0.5051, 0.0023, 0.0003], ["Si", 0.669, 0.3332, 0.0004], ["Si", 0.8332, 0.6639, 0.0004], ["Si", 0.8361, 0.1686, 0.0029], ["C", 0.1678, 0.6692, 0.0142], ["C", 0.3332, 0.0005, 0.0117], ["C", 0.1643, 0.1668, 0.0123], ["C", 0.3323, 0.5002, 0.0113], ["C", 0.5014, 0.8334, 0.0137], ["C", 0.5009, 0.3337, 0.0122], ["C", 0.6652, 0.663, 0.0126], ["C", 0.8354, 0.9991, 0.0127], ["C", 0.6678, 0.1685, 0.0148], ["C", 0.8349, 0.5009, 0.0136], ["C", 0.9973, 0.8334, 0.0129], ["C", 0.0006, 0.3364, 0.0155], ["Si", 0.1672, 0.6674, 0.0537], ["Si", 0.3332, 1.0, 0.0525], ["Si", 0.1656, 0.1665, 0.0527], ["Si", 0.3331, 0.4995, 0.0526], ["Si", 0.5001, 0.8331, 0.0534], ["Si", 0.5, 0.3333, 0.0527], ["Si", 0.6662, 0.6656, 0.053], ["Si", 0.834, 0.9993, 0.0531], ["Si", 0.6663, 0.1669, 0.054], ["Si", 0.8335, 0.5002, 0.0538], ["Si", 0.9993, 0.8337, 0.0531], ["Si", 0.0007, 0.3341, 0.0545], ["C", 0.1667, 0.5, 0.0666], ["C", 0.3333, 0.8333, 0.0666], ["C", 0.1667, 1.0, 0.0666], ["C", 0.3333, 0.3333, 0.0666], ["C", 0.5, 0.6667, 0.0666], ["C", 0.5, 0.1667, 0.0666], ["C", 0.6667, 0.5, 0.0666], ["C", 0.8333, 0.8333, 0.0666], ["C", 0.6667, 1.0, 0.0666], ["C", 0.8333, 0.3333, 0.0666], ["C", 0.0, 0.6667, 0.0666], ["C", 0.0, 0.1667, 0.0666], ["Si", 0.1667, 0.5, 0.1068], ["Si", 0.3333, 0.8333, 0.1068], ["Si", 0.1667, 1.0, 0.1068], ["Si", 0.3333, 0.3333, 0.1068], ["Si", 0.5, 0.6667, 0.1068], ["Si", 0.5, 0.1667, 0.1068], ["Si", 0.6667, 0.5, 0.1068], ["Si", 0.8333, 0.8333, 0.1068], ["Si", 0.6667, 1.0, 0.1068], ["Si", 0.8333, 0.3333, 0.1068], ["Si", 0.0, 0.6667, 0.1068], ["Si", 0.0, 0.1667, 0.1068], ["C", 0.1667, 0.6667, 0.1202], ["C", 0.3333, 0.0, 0.1202], ["C", 0.1667, 0.1667, 0.1202], ["C", 0.3333, 0.5, 0.1202], ["C", 0.5, 0.8333, 0.1202], ["C", 0.5, 0.3333, 0.1202], ["C", 0.6667, 0.6667, 0.1202], ["C", 0.8333, 0.0, 0.1202], ["C", 0.6667, 0.1667, 0.1202], ["C", 0.8333, 0.5, 0.1202], ["C", 0.0, 0.8333, 0.1202], ["C", 0.0, 0.3333, 0.1202], ["Si", 0.1667, 0.6667, 0.1602], ["Si", 0.3333, 0.0, 0.1602], ["Si", 0.1667, 0.1667, 0.1602], ["Si", 0.3333, 0.5, 0.1602], ["Si", 0.5, 0.8333, 0.1602], ["Si", 0.5, 0.3333, 0.1602], ["Si", 0.6667, 0.6667, 0.1602], ["Si", 0.8333, 0.0, 0.1602], ["Si", 0.6667, 0.1667, 0.1602], ["Si", 0.8333, 0.5, 0.1602], ["Si", 0.0, 0.8333, 0.1602], ["Si", 0.0, 0.3333, 0.1602], ["C", 1.0, 0.5, 0.1734], ["C", 0.1667, 0.8333, 0.1734], ["C", 0.0, 0.0, 0.1734], ["C", 0.1667, 0.3333, 0.1734], ["C", 0.3333, 0.6667, 0.1734], ["C", 0.3333, 0.1667, 0.1734], ["C", 0.5, 0.5, 0.1734], ["C", 0.6667, 0.8333, 0.1734], ["C", 0.5, 1.0, 0.1734], ["C", 0.6667, 0.3333, 0.1734], ["C", 0.8333, 0.6667, 0.1734], ["C", 0.8333, 0.1667, 0.1734], ["Si", 1.0, 0.5, 0.2136], ["Si", 0.1667, 0.8333, 0.2136], ["Si", 0.0, 0.0, 0.2136], ["Si", 0.1667, 0.3333, 0.2136], ["Si", 0.3333, 0.6667, 0.2136], ["Si", 0.3333, 0.1667, 0.2136], ["Si", 0.5, 0.5, 0.2136], ["Si", 0.6667, 0.8333, 0.2136], ["Si", 0.5, 1.0, 0.2136], ["Si", 0.6667, 0.3333, 0.2136], ["Si", 0.8333, 0.6667, 0.2136], ["Si", 0.8333, 0.1667, 0.2136], ["C", 0.1667, 0.6667, 0.2269], ["C", 0.3333, 0.0, 0.2269], ["C", 0.1667, 0.1667, 0.2269], ["C", 0.3333, 0.5, 0.2269], ["C", 0.5, 0.8333, 0.2269], ["C", 0.5, 0.3333, 0.2269], ["C", 0.6667, 0.6667, 0.2269], ["C", 0.8333, 0.0, 0.2269], ["C", 0.6667, 0.1667, 0.2269], ["C", 0.8333, 0.5, 0.2269], ["C", 0.0, 0.8333, 0.2269], ["C", 0.0, 0.3333, 0.2269], ["H", 0.1667, 0.6667, 0.2496], ["H", 0.3333, 0.0, 0.2496], ["H", 0.1667, 0.1667, 0.2496], ["H", 0.3333, 0.5, 0.2496], ["H", 0.5, 0.8333, 0.2496], ["H", 0.5, 0.3333, 0.2496], ["H", 0.6667, 0.6667, 0.2496], ["H", 0.8333, 0.0, 0.2496], ["H", 0.6667, 0.1667, 0.2496], ["H", 0.8333, 0.5, 0.2496], ["H", 0.0, 0.8333, 0.2496], ["H", 0.0, 0.3333, 0.2496], ["N", 0.9982, 0.18, 0.7726], ["N", 0.428, 0.0007, 0.7216], ["Si", 0.5855, 0.5959, 0.6862], ["N", 0.5081, 0.6803, 0.6677], ["N", 0.3742, 0.8403, 0.6701], ["N", 0.6796, 0.8455, 0.6178], ["Si", 0.767, 0.9376, 0.6929], ["Al", 0.5626, 0.3359, 0.6872], ["Si", 0.0852, 0.5633, 0.7979], ["N", 0.6616, 0.8156, 0.9635], ["N", 0.6345, 0.646, 0.9158], ["N", 0.1442, 0.1958, 0.6957], ["N", 0.934, 0.3336, 0.6681], ["Si", 0.9443, 0.2145, 0.8032], ["Si", 0.2375, 0.7028, 0.8508], ["N", 0.0135, 0.5027, 0.9633], ["Si", 0.2661, 0.3752, 0.7029], ["Si", 0.7661, 0.7229, 0.8889], ["N", 0.6983, 0.3317, 0.9638], ["Al", 0.5408, 0.8134, 0.8763], ["N", 0.9311, 0.7611, 0.9037], ["N", 0.3136, 0.2589, 0.7926], ["Al", 0.0272, 0.7907, 0.7743], ["N", 0.9953, 0.0095, 0.6145], ["N", 0.2919, 0.8729, 0.8654], ["Si", 0.674, 0.5072, 0.6324], ["N", 0.9923, 0.9214, 0.795], ["N", 0.1693, 0.7059, 0.915], ["Si", 0.3722, 0.6898, 0.6876], ["N", 0.1634, 0.3605, 0.8662], ["Si", 0.787, 0.4631, 0.789], ["N", 0.4541, 0.2011, 0.8659], ["N", 0.8468, 0.636, 0.6188], ["Si", 0.9655, 0.4359, 0.7425], ["Si", 0.8754, 0.125, 0.745], ["N", 0.4795, 0.8507, 0.7816], ["Al", 0.9989, 0.7246, 0.7025], ["N", 0.8757, 0.2551, 0.8692], ["Al", 0.649, 0.2141, 0.7448], ["N", 0.8551, 0.1951, 0.9669], ["Si", 0.4807, 0.48, 0.9245], ["N", 0.1934, 0.0764, 0.7453], ["Si", 0.0238, 0.3295, 0.9565], ["N", 0.6943, 0.0625, 0.7487], ["Si", 0.3766, 0.1798, 0.9008], ["N", 0.2298, 0.713, 0.8143], ["Si", 0.3403, 0.8347, 0.6332], ["N", 0.4151, 0.5751, 0.7773], ["N", 0.9222, 0.2734, 0.724], ["Si", 0.3438, 0.3952, 0.7705], ["Si", 0.5578, 0.743, 0.7869], ["N", 0.8413, 0.1569, 0.6185], ["N", 0.4667, 0.0058, 0.6186], ["N", 0.4796, 0.858, 0.9106], ["N", 0.1678, 0.7958, 0.6192], ["N", 0.9975, 0.5503, 0.715], ["Si", 0.6691, 0.6707, 0.9512], ["N", 0.9488, 0.6094, 0.7959], ["Si", 0.3438, 0.8762, 0.7958], ["Al", 0.995, 0.6281, 0.8937], ["Si", 0.3298, 0.0333, 0.7475], ["N", 0.3277, 0.6922, 0.9635], ["Al", 0.6273, 0.5624, 0.8298], ["N", 0.3275, 0.1881, 0.9626], ["N", 0.0266, 0.3066, 0.9204], ["N", 0.6649, 0.7403, 0.8153], ["Al", 0.7778, 0.0522, 0.8576], ["N", 0.1314, 0.8024, 0.9635], ["Si", 0.3421, 0.5006, 0.8695], ["Si", 0.8706, 0.2997, 0.9038], ["Si", 0.6924, 0.1693, 0.9539], ["N", 0.8229, 0.6452, 0.961], ["Si", 0.9781, 0.3217, 0.6325], ["Al", 0.1247, 0.0998, 0.78], ["Si", 0.158, 0.1569, 0.6277], ["N", 0.2671, 0.4044, 0.7397], ["N", 0.9996, 0.4817, 0.6173], ["N", 0.4765, 0.1522, 0.6682], ["Al", 0.5088, 0.9016, 0.7425], ["N", 0.7342, 0.8605, 0.8742], ["N", 0.4009, 0.7169, 0.7247], ["Si", 0.4732, 0.1642, 0.6321], ["Si", 0.5229, 0.6904, 0.6315], ["Si", 0.0692, 0.0548, 0.6698], ["Si", 0.0075, 0.6409, 0.632], ["Si", 0.1685, 0.3114, 0.9016], ["Si", 0.0281, 0.3949, 0.8542], ["N", 0.0671, 0.5691, 0.8622], ["Si", 0.8055, 0.8097, 0.7372], ["N", 0.4824, 0.1781, 0.7632], ["N", 0.1377, 0.31, 0.6203], ["N", 0.0169, 0.3863, 0.8165], ["N", 0.3965, 0.0379, 0.9115], ["Si", 0.8029, 0.2342, 0.6941], ["N", 0.8396, 0.0558, 0.82], ["Si", 0.8381, 0.9956, 0.6294], ["N", 0.7228, 0.8288, 0.7676], ["N", 0.7002, 0.7577, 0.7064], ["N", 0.714, 0.5636, 0.8655], ["N", 0.6236, 0.4048, 0.8052], ["Si", 0.0511, 0.5055, 0.6837], ["N", 0.2371, 0.8829, 0.7697], ["N", 0.2211, 0.5111, 0.6876], ["Al", 0.5068, 0.8356, 0.9492], ["N", 0.5373, 0.5417, 0.6186], ["N", 0.6275, 0.3298, 0.6196], ["Si", 0.2989, 0.5791, 0.7489], ["N", 0.0308, 0.6406, 0.6674], ["N", 0.0713, 0.9255, 0.692], ["N", 0.3747, 0.667, 0.86], ["N", 0.4187, 0.0512, 0.8152], ["Si", 0.4623, 0.2237, 0.7965], ["N", 0.8687, 0.4571, 0.9135], ["N", 0.1265, 0.5323, 0.7635], ["N", 0.6731, 0.5184, 0.6683], ["N", 0.4623, 0.4617, 0.853], ["Si", 0.1765, 0.1168, 0.9455], ["N", 0.0164, 0.9913, 0.9595], ["Si", 0.8366, 0.4817, 0.9479], ["Si", 0.0876, 0.0468, 0.7179], ["N", 0.5473, 0.014, 0.965], ["N", 0.9245, 0.7501, 0.7393], ["Si", 0.1727, 0.6788, 0.9504], ["N", 0.809, 0.3683, 0.7636], ["N", 0.2029, 0.1647, 0.9098], ["N", 0.5829, 0.0176, 0.8652], ["N", 0.3198, 0.1681, 0.6171], ["N", 0.8968, 0.9985, 0.7245], ["Si", 0.5524, 0.3931, 0.8729], ["Si", 0.3102, 0.8555, 0.902], ["Al", 0.987, 0.8147, 0.9422], ["N", 0.4482, 0.4262, 0.698], ["N", 0.8812, 0.9942, 0.6645], ["N", 0.5101, 0.3535, 0.9083], ["N", 0.6763, 0.0406, 0.6895], ["Si", 0.4828, 0.0126, 0.6866], ["N", 0.5134, 0.5118, 0.9606], ["N", 0.334, 0.4669, 0.9068], ["Si", 0.4371, 0.0415, 0.8512], ["Si", 0.8247, 0.8952, 0.8014], ["Si", 0.5601, 0.0427, 0.9019], ["N", 0.7117, 0.1631, 0.918], ["N", 0.6871, 0.2911, 0.7075], ["N", 0.3721, 0.6999, 0.6188]]}, "definitions": "The barrier for holes is the channel's valence edge less the insulator's, and that for electrons is the insulator's conduction edge less the channel's. By our own rule, the glass's valence edge passes over one filled level for every 20 anions, which in oxides usually puts it 0.2 to 0.7 eV under the highest, and with nitrogen can put it further. Its conduction edge passes over up to as many empty levels that are spread over fewer than ten atoms.", "run_times": ["r²SCAN and HSE06 on the channel's crystal (8 atoms): 8 s on 16 vCPUs (Intel Xeon).", "melt, quench and vibrations of the glass with PET-MAD, 6 runs (136 atoms): 3,605 to 3,691 s each on 4 vCPUs (AMD EPYC).", "r²SCAN relaxation of the glass in the DFT code, 5 runs (136 atoms): 85 to 642 s each on 16 vCPUs (AMD EPYC, Intel Xeon).", "levels of the glass in the DFT code, once with HSE06 and twice with dielectric-dependent PBE0, 5 runs (136 atoms): 170 to 253 s each on 16 vCPUs (AMD EPYC).", "r²SCAN relaxation of the glass in the DFT code, with no result: 170 s on 16 vCPUs (AMD EPYC).", "melt and quench of the insulator on the channel with PET-MAD, 10 runs (312 atoms): 1,284 to 2,610 s each on 16 vCPUs (AMD EPYC).", "r²SCAN relaxation of the stack in the DFT code, 10 runs (408 atoms): 209 to 476 s each on 16 vCPUs (AMD EPYC, Intel Xeon)."]}